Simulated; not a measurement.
{"formula": "MgTaVO6", "space_group": "P4_2nm", "property": "electronic permittivity and Born charges", "method": {"name": "HSE06 perturbation theory, with the ions held, on the structure from r²SCAN", "program": "dft", "known_error": "In our tests of HSE06 on 19 crystals without moments, the electronic permittivity was typically 2% from the measured one, and at worst 35% too low."}, "notes": ["The indices and the reflectance, at normal incidence, hold well below the gap and above the vibrations, and the polarisability is by Clausius and Mossotti's relation. A single permittivity is a mean over directions, and the single index and the reflectance follow from the mean electronic permittivity. The principal indices are listed lowest first, and the birefringence is their spread.", "Tensors have x along a and y in the plane of a and b, and a Born tensor is that of the atom at its site's listed position, with a row for each direction of the field. An element's sites are numbered in the structure's order.", "The values leave out spin–orbit coupling.", "The remaining notes are on the crystal's structure and ground state.", "The gap in r²SCAN is typically 20 to 30% too narrow, by our tests."], "caution": "Some of these results are doubtful; see the notes after them.", "values": {"electronic_permittivity": 5.93, "refractive_index": 2.44, "principal_refractive_indices": [2.415, 2.415, 2.478], "birefringence": 0.063, "reflectance_below_the_gap": 0.175, "electronic_polarisability_Å3_per_formula_unit": 14.2, "electronic_permittivity_tensor": [[5.83, 0, 0], [0, 5.83, 0], [0, 0, 6.14]], "born_charges_e": [{"site": "Mg", "mean": 2.4, "tensor": [[2.33, -0.34, 0], [-0.34, 2.33, 0], [0, 0, 2.54]]}, {"site": "Ta", "mean": 7.92, "tensor": [[7.66, -1.02, 0], [-1.02, 7.66, 0], [0, 0, 8.46]]}, {"site": "V", "mean": 7.89, "tensor": [[7.66, -0.87, 0], [-0.87, 7.66, 0], [0, 0, 8.36]]}, {"site": "O1", "mean": -2.76, "tensor": [[-1.85, -0.53, 0.33], [-0.53, -1.85, 0.33], [0.31, 0.31, -4.58]]}, {"site": "O2", "mean": -3.21, "tensor": [[-3.43, -1.97, -1.32], [-1.97, -3.43, -1.32], [-1.05, -1.05, -2.79]]}, {"site": "O3", "mean": -3.14, "tensor": [[-3.55, -2.15, 1.21], [-2.15, -3.55, 1.21], [0.97, 0.97, -2.31]]}]}, "structure": {"cell": {"a": 4.637, "c": 8.896}, "sites": [["Mg", "2a", 0, 0, 0], ["Ta", "2a", 0, 0, 0.3328], ["V", "2a", 0, 0, 0.6686], ["O", "4c", 0.1866, 0.1866, 0.513], ["O", "4c", 0.1978, 0.1978, 0.8217], ["O", "4c", 0.2109, 0.2109, 0.1792]], "relaxed_in": "r²SCAN", "starting_structure": "a calculated one from the Alexandria database"}, "ground_state": {"method": "r²SCAN", "program": "dft", "energy_above_hull_meV_per_atom": 96, "magnetic_order": "none"}, "notes_on_the_results": {"notes": ["Where the gap without exact exchange is narrow or closed, as it is here, HSE06's electronic permittivity can be far off.", "The structure's stability wasn't tested in HSE06. In r²SCAN a vibration at Γ is imaginary, at 179i cm⁻¹."]}, "run_times": {"this_property": ["HSE06 single point (18 atoms, 75 k-points): 29 s on 16 vCPUs (Intel Xeon).", "HSE06 DFPT permittivity and Born charges with their ground state (18 atoms, 75 k-points, further k-points of its own for the field's response): 38 s on 32 vCPUs (AMD EPYC).", "Together these used 28 vCPU-minutes."]}}